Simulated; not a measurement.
{"formula": "MgHgS2", "space_group": "Pmc2_1", "property": "effective masses", "method": {"name": "r²SCAN without spin–orbit coupling or phonons, as the bare bands' conductivity masses, averaged over each edge's carriers at 300 K", "program": "The DFT code and BoltzTraP2 26.3.1", "known_error": "In our tests against HSE06 with spin–orbit coupling, r²SCAN's mean masses were 8% off for the electrons of 12 semiconductors and 13% off for the holes of nine, which were mostly too light."}, "notes": ["A carrier's mass is the harmonic mean over directions.", "The distance to the next band is the least at one k-point, among the states within 0.1 eV of the edge.", "The remaining notes are on the crystal's structure and ground state.", "The gap in r²SCAN is typically 20 to 30% too narrow, by our tests."], "values": {"electron_mass_mₑ": 0.21, "electron_masses_by_direction_mₑ": {"along a": 0.2, "along c": 0.21, "along b": 0.23}, "electron_density_of_states_mass_mₑ": 0.2, "effective_density_of_conduction_states_at_300_K_per_cm3": 2.3e+18, "conduction_bottom_at": "Γ", "distance_to_the_next_conduction_band_eV": 0.98, "hole_mass_mₑ": 1.2, "hole_masses_by_direction_mₑ": {"along a": 0.56, "along c": 2.4, "along b": 2.9}, "hole_density_of_states_mass_mₑ": 1.6, "effective_density_of_valence_states_at_300_K_per_cm3": 4.9e+19, "valence_top_at": "Γ", "distance_to_the_next_valence_band_eV": 0.02}, "structure": {"cell": {"a": 4.113, "b": 7.057, "c": 6.689}, "sites": [["Mg", "2a", 0, 0.1691, 0], ["Hg", "2b", 0.5, 0.3271, 0.4958], ["S", "2a", 0, 0.1538, 0.6341], ["S", "2b", 0.5, 0.3259, 0.1121]], "relaxed_in": "r²SCAN", "starting_structure": "a calculated one from the Alexandria database"}, "ground_state": {"method": "r²SCAN", "program": "dft", "energy_above_hull_meV_per_atom": 35, "magnetic_order": "none"}, "run_times": {"this_property": ["r²SCAN single point with band energies, 2 runs (8 atoms, 54 k-points): 10 s (bands at 60 k-points) and 23 s (bands at 98 k-points) on 4 vCPUs (AMD EPYC).", "r²SCAN single point with band energies, 4 runs (8 atoms, 54 k-points): from 10 s (bands at 161 k-points) to 13 s (bands at 320 k-points) on 16 vCPUs (AMD EPYC), summing to 46 s.", "BoltzTraP2, band interpolation and Boltzmann transport (8 atoms, 5 bands, 514 irreducible k-points): 22 s on 4 vCPUs (AMD EPYC).", "Together these used 16 vCPU-minutes."]}}